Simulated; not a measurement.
{"formula": "SrLaIn4", "space_group": "F-43m", "property": "plasma frequency and Fermi velocity", "method": {"name": "r²SCAN", "program": "The DFT code and BoltzTraP2 26.3.1", "known_error": "In our tests on 28 metals, its plasma frequencies missed the measured ones by 13% in the median and were mostly too high, most of all in the magnets Fe and FeSn, at 1.7 and 2.6 times the measured."}, "notes": ["BoltzTraP2 interpolated the bands from 56 irreducible k-points. The sums over the Fermi surface are at 300 K, without spin–orbit coupling. The plasma frequency is Drude's, unscreened. All electrons are taken to have one mean free path λ, which isn't calculated. Correlations that make electrons heavier are left out."], "structure": {"cell": {"a": 8.756}, "sites": [["Sr", "4a", 0, 0, 0], ["La", "4c", 0.25, 0.25, 0.25], ["In", "16e", 0.6248, 0.6248, 0.6248]], "relaxed_in": "r²SCAN", "starting_structure": "a calculated one from the Alexandria database"}, "values": {"plasma_frequency_eV": 3.76, "rms_fermi_velocity_1e5_m_per_s": 5.18, "resistivity_times_mean_free_path_1e-16_ohm_m2": 20.4}, "ground_state": {"method": "r²SCAN", "program": "dft", "energy_above_hull_meV_per_atom": 91, "magnetic_order": "none"}, "notes_on_the_results": {"notes": ["On their own k-mesh, these sums have 0.56 states per eV and atom at the Fermi level."]}, "run_times": {"this_property": ["r²SCAN single point with band energies, 2 runs (6 atoms, 7×7×7 k-mesh): 13 s (bands at 56 k-points) and 16 s (bands at 22 k-points) on 4 vCPUs (Intel Xeon).", "r²SCAN single point with band energies (6 atoms, 7×7×7 k-mesh, bands at 320 k-points): 26 s on 16 vCPUs (Intel Xeon).", "BoltzTraP2, band interpolation and Boltzmann transport, 2 runs (6 atoms, 4 bands): 7 s (56 irreducible k-points) and 8 s (22 irreducible k-points) on 4 vCPUs (Intel Xeon).", "Together these used 9.9 vCPU-minutes."]}}